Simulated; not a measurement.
{"formula": "KI", "space_group": "Fm-3m", "property": "large polarons", "method": {"name": "r²SCAN+rVV10, by Fröhlich's model and Feynman's solution of it, from the band masses, the Born charges and the vibrations at Γ, with the response to a field in r²SCAN", "program": "dft", "known_error": "In our tests on six simple semiconductors and halides, the electrons' coupling lay within 20% of the value that follows from measurements in five (listed by Devreese, arXiv:cond-mat/0004497) and was half of it in CuCl (whose measured phonon we took from memory), and holes, edges of d or f bands and compounds of Pb, Bi or Po weren't tested."}, "notes": ["Spin–orbit coupling is left out. Where an edge is made of the levels of I, other than s levels, it can change that carrier's mass severalfold, and the other values change with the mass.", "Masses are in electron masses, at the polar phonons' energy from each band edge, and α is the Fröhlich coupling. The model leaves out short-range forces, which can trap a carrier whatever its α.", "The remaining notes are on the crystal's structure and ground state.", "The gap of a halide in r²SCAN+rVV10 is typically 25 to 35% too narrow, by our tests.", "With spin–orbit coupling a gap in r²SCAN+rVV10 is usually too narrow, so it needn't be nearer the real one than the gap without."], "caution": "The crystal's structure or ground state is in some doubt; see the notes after the results.", "values": {"electron_frohlich_coupling": 2.34, "electron_polaron_binding_meV": 43, "electron_polaron_mass_m_e": 0.52, "hole_frohlich_coupling": 5.18, "hole_polaron_binding_meV": 100, "hole_polaron_mass_m_e": 8.9, "mean_longitudinal_polar_phonon_meV": 18}, "structure": {"cell": {"a": 7.005}, "sites": [["K", "4a", 0, 0, 0], ["I", "4b", 0.5, 0.5, 0.5]], "relaxed_in": "r²SCAN+rVV10", "starting_structure": "a measured one from the Crystallography Open Database"}, "ground_state": {"method": "r²SCAN+rVV10", "program": "dft", "energy_above_hull_meV_per_atom": 0, "magnetic_order": "none"}, "notes_on_the_results": {"notes": ["ε∞ is 2.78 and ε₀ is 4.72, and 1/ε∞ − 1/ε₀, as a mean over directions, is 0.148. The longitudinal polar modes that screen most lie at about 18 meV.", "Electrons, at Γ: the conductivity mass is 0.33, and α uses ⟨√m⟩² = 0.33. Summed over the polar modes, α is 2.34, and with a mean phonon of 18 meV the length √(ħ/2mω) is 25.5 Å. The polaron is bound by 43.1 meV, and its mass is 0.52.", "Holes, at Γ: the conductivity mass is 2.1, and α uses ⟨√m⟩² = 1.6, over 3 bands. Summed over the polar modes, α is 5.18, and with a mean phonon of 18 meV the length √(ħ/2mω) is 11.5 Å. The polaron is bound by 99.7 meV, and its mass is 8.9. The bands' mixing, which is left out, would make the polaron heavier. By direction and band, the masses run from about 0.47 to 2.5 or more, so one mass stands for them only roughly.", "The remaining notes are on the crystal's structure and ground state.", "Only estimates put some other structures of this formula higher, so one may still be lower. They rest partly on a stored DFT result in the DFT code's r²SCAN, shifted by a fit to the scale of the DFT code's r²SCAN+rVV10, and partly on structures that a learned potential relaxed, and DFT didn't."]}, "run_times": {"this_property": ["r²SCAN+rVV10 finite-difference Γ-point phonons with their ground state (2 atoms, 5×5×5 k-mesh): 10 s on 4 vCPUs (Intel Xeon).", "r²SCAN DFPT permittivity and Born charges with their ground state (2 atoms, 5×5×5 k-mesh, further k-points of its own for the field's response): 8 s on 4 vCPUs (Intel Xeon).", "r²SCAN+rVV10 single point with band energies (2 atoms, 5×5×5 k-mesh, bands at 49 k-points): 4 s on 4 vCPUs (Intel Xeon).", "Together these used 88 vCPU-seconds."]}}